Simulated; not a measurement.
{"formula": "LaRhSb", "space_group": "P6_3/mmc", "property": "orbital make-up of the electronic states", "method": {"name": "r²SCAN+rVV10, with Löwdin's projections of the states", "program": "our DFT code", "known_error": "In our tests on 61 crystals, our DFT code and VASP agreed within 0.05 eV on a centre and 1 point on a share nine times in ten, but another choice of orbitals often changes a share by 10 to 60% of itself, and typically moves a centre by 0.1 eV, or by 0.3 for an early metal's d and 0.7 for a metal's p."}, "notes": ["Our DFT code projects the states on free atoms' orbitals, made orthogonal by Löwdin's method, and our own script averages over energy, so counts and shares are approximate.", "A shell's centre is the mean energy of the middle 80% of its filled states, over all its element's atoms, and its marks are the means around their 10% and 90% points. Its count includes its share of the bonds, so a formally empty shell has one too.", "Energies are from the Fermi level, and states are counted down to −12 eV, or −17 for La 5d, Sb 5s and Sb 5p. A shell may have gaps between its marks, so its centre is a mean and needn't be a level. Weight in a distant band can pull a mark far out, and the centre too.", "Densities of states are of both spins, and are converged to about 5%, except beside narrow peaks and in dips. Those at the Fermi level are averaged over about 0.1 eV, so beside a steep edge they take in its tail.", "The rest of the states lies in shells that aren't named, such as most elements' outer s, or in no orbital, as between the atoms. Most metals' empty p shells aren't projected on, so their neighbours' counts and shares take in part of that weight.", "The d shell of La is wide enough to take in part of the neighbours' states, so its weight in the filled states and at the Fermi level can be too high.", "The f shell of La is empty in the free atom, so its count is mixed in from other states, and its weight in the filled states and at the Fermi level depends much on the projection.", "These states are calculated without spin–orbit coupling, which would split Sb 5p."], "caution": "The crystal's structure or ground state is in some doubt; see the notes after the results.", "values": {"filled_shells": {"La 5d": {"electrons_per_atom": 2.0, "centre_eV": -2.25, "lower_mark_eV": null, "upper_mark_eV": -0.3}, "La 4f": {"electrons_per_atom": 0.2, "centre_eV": -1.39, "lower_mark_eV": -4.0, "upper_mark_eV": -0.1}, "Rh 4d": {"electrons_per_atom": 8.5, "centre_eV": -1.98, "lower_mark_eV": -3.7, "upper_mark_eV": -0.6}, "Sb 5s": {"electrons_per_atom": 1.4, "centre_eV": -9.57, "lower_mark_eV": -9.9, "upper_mark_eV": -7.3}, "Sb 5p": {"electrons_per_atom": 3.5, "centre_eV": -2.89, "lower_mark_eV": -4.4, "upper_mark_eV": -0.4}}, "states_at_the_fermi_level_per_eV_per_atom": 1.13, "mean_states_per_eV_per_atom_in_ranges_from_the_fermi_level": {"−1.5 to 0 eV": 0.98, "−0.3 to 0 eV": 1.19, "0 to 0.3 eV": 0.66, "0 to 1.5 eV": 0.54}, "shares_at_the_fermi_level_percent": {"Rh 4d": 44, "Sb 5p": 29, "La 5d": 18, "La 4f": 4, "Sb 5s": 1, "the rest": 4}, "states_at_the_fermi_level_per_eV_per_atom_of_its_element": {"La 5d": 0.62, "La 4f": 0.12, "Rh 4d": 1.5, "Sb 5s": 0.018, "Sb 5p": 0.98}}, "structure": {"cell": {"a": 4.5, "c": 8.478}, "sites": [["La", "2a", 0, 0, 0], ["Rh", "2c", "1/3", "2/3", 0.25], ["Sb", "2d", "1/3", "2/3", 0.75]], "relaxed_in": "r²SCAN+rVV10", "starting_structure": "a calculated one from the Alexandria database"}, "ground_state": {"method": "r²SCAN+rVV10", "program": "our DFT code", "energy_above_hull_meV_per_atom": 42, "magnetic_order": "none"}, "notes_on_the_results": {"notes": ["Part of La 5d lies far down, among the s bands, which pull its lower mark down to −6.9 eV, so that isn't given as a value.", "Within 1.5 eV of the Fermi level the density of states, per eV and atom and averaged over about 0.1 eV, is highest (1.87) at the lower end of that range. Within 1.5 eV of the Fermi level it is lowest (0.22) at +0.50 eV.", "The remaining notes are on the crystal's structure and ground state.", "The crystal lies 42 meV per atom above another structure of this formula, one from the Materials Project in space group Pnma."]}, "run_times": {"this_property": ["Our DFT code, r²SCAN+rVV10 single point with density of states (6 atoms, 405 k-points, 2,312-point k-mesh for the density of states): 12 s on 16 vCPUs (Intel Xeon)."]}}